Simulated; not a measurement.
{"formula": "LaVI5O16", "space_group": "P2_1/c", "property": "a calculation that gave no result", "of": "the paramagnet's gap, local moments and mass enhancement, from its d electrons' repulsion", "method": {"name": "DFT+DMFT, starting from the crystal as relaxed in r²SCAN", "program": "Quantum ESPRESSO 7.5; TRIQS 4.0.2; w2dynamics 1.1.5", "settings": {"double_counting": "following", "kelvin": 600, "anion_u": true}, "in_general": "Dynamical mean-field theory solves open d shells' density–density repulsion by quantum Monte Carlo, without magnetic order, spin–orbit coupling or correlations between atoms. It starts from DFT, with a fixed U lowering anions' p levels. U is from linear response (±0.5 eV), and J 70% of the atom's. Gaps are mostly within 1 eV of measurement (Fe₂O₃'s is nearly doubled), γ within about threefold. Some Mott insulators stay metallic. Its bands are r²SCAN's, or PBEsol's if that loop fails, lets a d count run away or loses a high spin. In our tests its gaps on r²SCAN's and PBEsol's bands differed by up to about 0.8 eV, either way. On r²SCAN's its γ was lower in 9 of 10 metals, typically by 15%, and so further below measurement in 8. On r²SCAN's bands over a third of the high-spin oxides of Mn, Fe and Co didn't settle, and so got no values. On PBEsol's, the fluoride MnF₂'s gap is 2 to 4 eV too narrow. Quantum ESPRESSO gives the bands and U. TRIQS gives the orbitals and lattice sums, and w2dynamics the Monte Carlo, which TRIQS repeats. Our own scripts run the loop, fit the self-energy, and derive gaps, masses and γ."}, "notes": ["Its times may leave out other runs that it had begun."], "structure": {"cell": {"a": 7.521, "b": 18.117, "c": 12.679, "beta": 124.25}, "sites": [["La", "4e", 0.0128, 0.2343, 0.2591], ["V", "4e", 0.4965, 0.5009, 0.7688], ["I", "4e", 0.0238, 0.5052, 0.2424], ["I", "4e", 0.1272, 0.6296, 0.5519], ["I", "4e", 0.3176, 0.3254, 0.1004], ["I", "4e", 0.345, 0.6634, 0.0675], ["I", "4e", 0.4631, 0.1235, 0.065], ["O", "4e", 0.0004, 0.0945, 0.2038], ["O", "4e", 0.0511, 0.1763, 0.4525], ["O", "4e", 0.1004, 0.0511, 0.8786], ["O", "4e", 0.1752, 0.6598, 0.8957], ["O", "4e", 0.2044, 0.6977, 0.4786], ["O", "4e", 0.2142, 0.6819, 0.6938], ["O", "4e", 0.2544, 0.194, 0.978], ["O", "4e", 0.2685, 0.2204, 0.7082], ["O", "4e", 0.2876, 0.0774, 0.6296], ["O", "4e", 0.3082, 0.5227, 0.2967], ["O", "4e", 0.319, 0.5639, 0.0853], ["O", "4e", 0.3134, 0.5158, 0.7976], ["O", "4e", 0.3525, 0.0879, 0.1526], ["O", "4e", 0.347, 0.686, 0.3112], ["O", "4e", 0.3636, 0.5709, 0.6148], ["O", "4e", 0.3943, 0.1673, 0.41]], "relaxed_in": "r²SCAN", "starting_structure": "a measured one from the Crystallography Open Database"}, "notes_on_the_results": {"notes": ["It stopped with an error."]}, "run_times": {"this_calculation": ["Quantum ESPRESSO, DFPT@PBEsol linear-response Hubbard U with its ground state (92 atoms, 1 perturbed atom, coarse k- and q-meshes): 88 min on 16 vCPUs (AMD EPYC)."]}}